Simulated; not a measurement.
{"formula": "C6H6IKO4S", "space_group": "P2_1/c", "property": "refractive index and optical absorption", "method": {"name": "r²SCAN+rVV10 by independent particles, moved to HSE06's gap, without excitons, local fields, phonons or spin–orbit coupling", "program": "dft", "known_error": "In our tests on 54 crystals with direct gaps over 1.2 eV, it missed the refractive index measured below the gap by 3% on average, while Abbe numbers were about a quarter too high, and absorption near the edge was often only half the measured."}, "notes": ["Local fields would lower the index and the absorption most for light polarised perpendicular to its layers. In our tests on four layered semiconductors, that index less the one within the layers was 0.2 to 0.6 too high, so a large birefringence may be half the real one, and a small one many times too small or of the wrong sign. If p, d or f levels of I form a band edge, spin–orbit coupling mixes them, which can brighten a weak or forbidden transition, though not one that parity forbids, and can shrink the spread between polarisations.", "Coordinates of k are in the reciprocal axes of the conventional cell.", "The remaining notes are on the crystal's structure and ground state.", "The gap in r²SCAN+rVV10 is typically 20 to 30% too narrow, by our tests.", "With spin–orbit coupling a gap in r²SCAN+rVV10 is usually too narrow, so it needn't be nearer the real one than the gap without."], "caution": "Some of these results are doubtful; see the notes after them.", "values": {"refractive_index_at_long_wavelengths": 1.76, "electronic_permittivity": 3.09, "refractive_index_at_589_nm": 1.8, "refractive_index_at_589_nm_by_polarisation": {"along b": 1.76, "at 40° from c": 1.78, "at 42° from a": 1.85}, "birefringence_at_long_wavelengths": 0.073, "birefringence_at_589_nm": 0.083, "abbe_number": 25, "onset_of_direct_absorption_at_1_per_μm_eV": 4.68, "onset_above_band_gap_eV": 0.01, "onset_of_direct_absorption_at_10_per_μm_eV": 4.84, "direct_absorption_at_589_nm_per_μm": 0, "efficiency_of_an_ideal_solar_cell_0.5_μm_thick_by_direct_absorption_percent": 0.0}, "structure": {"cell": {"a": 13.673, "b": 8.77, "c": 8.052, "beta": 92.24}, "sites": [["K", "4e", 0.0138, 0.1958, 0.459], ["H", "4e", 0.2006, 0.0328, 0.6206], ["H", "4e", 0.1367, 0.5147, 0.2638], ["H", "4e", 0.2209, 0.7123, 0.8995], ["H", "4e", 0.3922, 0.7527, 1.0044], ["H", "4e", 0.4919, 0.0657, 0.1443], ["H", "4e", 0.4723, 0.1131, 0.6258], ["C", "4e", 0.2597, 0.5495, 0.7155], ["C", "4e", 0.2808, 0.6521, 0.8445], ["C", "4e", 0.3364, 0.0284, 0.1431], ["C", "4e", 0.3769, 0.6747, 0.9021], ["C", "4e", 0.4326, 0.0047, 0.2001], ["C", "4e", 0.4526, 0.5965, 0.8298], ["O", "4e", 0.0776, 0.6097, 0.7684], ["O", "4e", 0.1204, 0.1475, 0.1853], ["O", "4e", 0.12, 0.5611, 0.4837], ["O", "4e", 0.1385, 0.513, 0.143], ["S", "4e", 0.1341, 0.5156, 0.658], ["I", "4e", 0.315, 0.1845, 0.9458]], "relaxed_in": "r²SCAN+rVV10", "starting_structure": "a measured one from the Crystallography Open Database"}, "ground_state": {"method": "r²SCAN+rVV10", "program": "dft", "energy_above_hull_meV_per_atom": 209, "magnetic_order": "none"}, "notes_on_the_results": {"notes": ["Every transition is moved up by 0.73 eV, which makes the least direct gap 4.68 eV, as in HSE06. That is also its band gap, to within 0.02 eV.", "The transition across r²SCAN+rVV10's least direct gap, at the zone-boundary point k = (0.5, 0, 0), is weak: its Kane energy 2|p|²/m is 0.62 eV, as a mean over polarisations. That is summed over the 2 transitions within about 0.03 eV of the lowest. The first transition at that point whose mean Kane energy is 1 eV or more lies 0.18 eV higher.", "Some polarisation reaches 1 per μm at 4.68 eV, and at 4.80 eV all of them do, a spread of 0.11 eV. The first polarisation lies at 38° from c and the last at 42° from a, 88° apart.", "Up to 12 eV, the mean ε₂, smoothed by 0.1 eV, has 5 peaks, of which the lowest in energy and the most prominent are 4.3 at 5.6 eV, 1.8 at 7.0 eV, 1.8 at 7.6 eV and 2.9 at 10.7 eV.", "Spin–orbit coupling, which is left out, narrows the least direct gap by 0.10 eV, and may move the onsets by as much.", "The onsets share the error of HSE06's gap. In our tests on crystals other than halides to which it gave 4 to 6 eV, HSE06 missed 14 measured band gaps by 0.4 eV on average, nearly always too narrow, and 28 edges of absorption by as much, either way.", "The remaining notes are on the crystal's structure and ground state.", "Its volume ends 6% smaller than in the measured structure from which it began. The calculation leaves out thermal and zero-point expansion.", "The ground state's band edges weren't searched for again with spin–orbit coupling, so its gap with that may be too wide."]}, "run_times": {"this_property": ["HSE06 single point with band energies (76 atoms, 8 k-points, bands at 4 k-points): 36 s on 32 vCPUs (AMD EPYC).", "r²SCAN+rVV10 single point with independent-particle optics (76 atoms, 18 k-points, 384 bands, k·p interpolation between the k-points): 68 s on 16 vCPUs (AMD EPYC).", "r²SCAN+rVV10 single point with independent-particle optics (76 atoms, 18 k-points, 1 k-point for the optics, 125 empty bands): 45 s on 16 vCPUs (AMD EPYC).", "Together these used 49 vCPU-minutes."]}}